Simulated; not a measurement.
{"formula": "LiCrGe2O6", "space_group": "P2_1/c", "property": "the elastic constants, and the bulk, shear and Young's moduli", "method": {"name": "small strains, starting from the crystal as relaxed in revPBE", "program": "our DFT code", "run_in": "revPBE", "as_run": ["Our DFT code strained the relaxed crystal, in revPBE."], "in_general": "The cell is strained slightly along each independent direction, its atoms are relaxed, and the elastic constants are read from the stresses, in the ground state's own method and magnetic order. The moduli are Hill's means for a dense polycrystal at 0 K. They say how a perfect crystal gives at first, and nothing of when it yields or breaks. Our DFT code, VASP or ABINIT gives the forces and stresses, and our own scripts fit the constants to them. Outside our DFT code they also relax the atoms, and they correct VASP's stress for its cutoff."}, "notes": ["Our DFT code strained the relaxed crystal, in revPBE."], "values": {"bulk_modulus_in_GPa": 89, "shear_modulus_in_GPa": 54, "Young's_modulus_in_GPa": 135}, "structure": {"cell": {"a": 9.735, "b": 8.898, "c": 5.472, "beta": 102.83}, "sites": [["Li", "4e", 0.247, 0.0083, 0.4688], ["Cr", "4e", 0.249, 0.6571, 0.4643], ["Ge", "4e", 0.0514, 0.1583, 0.8231], ["Ge", "4e", 0.4538, 0.1566, 0.2206], ["O", "4e", 0.1105, 0.1906, 0.1534], ["O", "4e", 0.1333, 0.5057, 0.2494], ["O", "4e", 0.1389, 0.6669, 0.7455], ["O", "4e", 0.3569, 0.6671, 0.1888], ["O", "4e", 0.3833, 0.2077, 0.4863], ["O", "4e", 0.3856, 0.5251, 0.6694]], "relaxed_in": "revPBE", "starting_structure": "a measured one from the Crystallography Open Database"}, "notes_on_the_results": {"notes": ["Elastic constants in GPa (atoms relaxed under strains of about 1%, x along a and y in the plane of a and b): C₁₁ = 171, C₁₂ = 69.8, C₁₃ = 53.8, C₂₂ = 151, C₂₃ = 48.1, C₃₃ = 144, C₄₄ = 54.7, C₅₅ = 59.8, C₆₆ = 62.1, C₁₅ = 3.1, C₂₅ = −2.1, C₃₅ = −13.1, C₄₆ = 0.2.", "A polycrystal, by Hill's mean: bulk modulus 89.0 GPa, shear modulus 54.3 GPa, Young's modulus 135 GPa, Poisson's ratio 0.25."]}, "run_times": {"this_calculation": ["Our DFT code, revPBE relaxation in a fixed cell for the elastic constants, 9 runs (40 atoms, 54 k-points, spin-polarised): from 41 s (3 steps) to 2.0 min (6 steps) on 16 vCPUs, summing to 11 min."]}}